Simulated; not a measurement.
{"formula": "NiCoFeO4", "space_group": "Imma", "property": "electronic permittivity and Born charges", "method": {"name": "HSE06 perturbation theory, with the ions held, on the structure from r²SCAN+U (U = 2.4 eV on Ni, 2.3 eV on Co and 2.5 eV on Fe), in its magnetic order and averaged over that order's domains", "program": "dft", "known_error": "In our tests of HSE06 on 15 magnetic insulators, beside four in which it gave no value or didn't finish, the electronic permittivity was typically 6% from the measured one, and no crystal's mean error was much over 10%, except in two compounds of Eu, whose values were 20 and 51% too high."}, "notes": ["The indices and the reflectance, at normal incidence, hold well below the gap and above the vibrations, and the polarisability is by Clausius and Mossotti's relation. A single permittivity is a mean over directions, and the single index and the reflectance follow from the mean electronic permittivity. The principal indices are listed lowest first, and the birefringence is their spread.", "Tensors have x along a and y in the plane of a and b, and a Born tensor is that of the atom at its site's listed position, with a row for each direction of the field. An element's sites are numbered in the structure's order.", "The structure's stability wasn't tested in HSE06.", "The remaining notes are on the crystal's structure and ground state.", "In our tests on oxides, the gap in r²SCAN with a U missed measured ones by 0.5 eV on average, and was about as often too wide as too narrow.", "r²SCAN+U can choose the wrong magnetic order, or give one to a crystal that really has none."], "structure": {"cell": {"a": 5.782, "b": 5.772, "c": 8.254}, "sites": [["Ni", "4a", 0, 0, 0], ["Co", "4c", 0.25, 0.25, 0.25], ["Fe", "4e", 0, 0.25, 0.6164], ["O", "8h", 0, 0.0245, 0.248], ["O", "8i", 0.2411, 0.25, 0.018]], "relaxed_in": "r²SCAN+U (U = 2.4 eV on Ni, 2.3 eV on Co and 2.5 eV on Fe)", "starting_structure": "a guess, made by putting other elements into another crystal's structure, and relaxing or resizing it with learned potentials"}, "values": {"electronic_permittivity": 5.76, "refractive_index": 2.4, "principal_refractive_indices": [2.307, 2.401, 2.492], "birefringence": 0.185, "reflectance_below_the_gap": 0.17, "electronic_polarisability_Å3_per_formula_unit": 10.1, "electronic_permittivity_tensor": [[6.21, 0, 0], [0, 5.32, 0], [0, 0, 5.76]], "born_charges_e": [{"site": "Ni", "mean": 2.1, "tensor": [[2.19, 0, 0], [0, 2.03, 0.42], [0, 0.4, 2.08]]}, {"site": "Co", "mean": 2.6, "tensor": [[3.05, 0, -0.36], [0, 2.11, 0], [-0.35, 0, 2.63]]}, {"site": "Fe", "mean": 3.36, "tensor": [[3.09, 0, 0], [0, 3.54, 0], [0, 0, 3.44]]}, {"site": "O1", "mean": -2.02, "tensor": [[-1.91, 0, 0], [0, -2.51, 0.54], [0, 0.71, -1.65]]}, {"site": "O2", "mean": -2.0, "tensor": [[-2.25, 0, 0.77], [0, -1.34, 0], [0.62, 0, -2.42]]}]}, "ground_state": {"method": "r²SCAN+U", "program": "dft", "energy_above_hull_meV_per_atom": 12, "magnetic_order": "ferrimagnetic"}, "run_times": {"this_property": ["HSE06 single point (14 atoms, 3×3×3 k-mesh, spin-polarised): 1.9 min on 16 vCPUs (AMD EPYC).", "HSE06 DFPT permittivity and Born charges with their ground state (14 atoms, 3×3×3 k-mesh, further k-points of its own for the field's response, spin-polarised): 5.2 min on 16 vCPUs (Intel Xeon).", "Together these used 1.9 vCPU-hours."]}}